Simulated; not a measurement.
{"formula": "Ge2O3", "space_group": "R-3", "property": "lattice thermal conductivity", "of": {"temperature_K": 600}, "method": {"name": "the phonons' Boltzmann equation with three-phonon, four-phonon and isotope scattering, and wave-like tunnelling between branches, on forces from r²SCAN+rVV10", "program": "The DFT code, phono3py 4.13 and FourPhonon 1.3, with our own scripts for the force constants", "known_error": "In our test of r²SCAN+rVV10 near 300 K on 14 crystals of layers or chains, and none of molecules, it was typically a factor of 1.4 from the measured value, and mostly too high."}, "notes": ["The conductivity is a mean over directions, for the perfect lattice as it is at 0 K, whether or not that survives to this temperature.", "The force constants were fitted to the forces in 142 randomly displaced supercells, with Born charges found by perturbation theory with r²SCAN.", "The strongest bonds set the cubic forces' share, which says little of a loosely held atom.", "The carriers' medians are weighted by the heat that each mode carries, and that of the free path needn't be the product of the other two. These medians follow whichever modes still carry the heat, so more scattering can raise them.", "Branches are counted from the lowest at each wavevector.", "The phonons' mesh has 1,089 wavevectors, and a listed mode's share of the heat is that of all its equivalent wavevectors together. The modes nearest Γ also stand for the longer waves that the mesh misses, so their shares, and those of the lowest frequencies, depend on the mesh.", "Tunnelling between branches is in the conductivity, and is left out of the shares of the heat and of the medians.", "An element's sites are numbered in the order in which the structure lists them.", "Wavevectors q are in the reciprocal axes of the conventional cell.", "The remaining notes are on the crystal's structure and ground state.", "The gap in r²SCAN+rVV10 is typically 20 to 30% too narrow, by our tests."], "caution": "Some of these results are doubtful; see the notes after them.", "structure": {"cell": {"a": 4.837, "c": 19.571}, "sites": [["Ge", "6c", 0, 0, 0.1042], ["Ge", "6c", 0, 0, 0.3331], ["O", "18f", 0.0007, 0.3507, 0.053]], "relaxed_in": "r²SCAN+rVV10", "starting_structure": "a calculated one from the Open Quantum Materials Database"}, "values": {"conductivity_W_per_m_K": 11, "conductivity_by_axis_W_per_m_K": null, "isotopically_pure_conductivity_W_per_m_K": 12, "conductivity_in_100_nm_grains_W_per_m_K": 6.2, "frequency_below_which_heat_is_carried_in_100_nm_grains_cm-1": {"50%": 74, "90%": 182}, "percent_of_heat_by_the_lowest_three_branches_in_100_nm_grains": 86, "lattice_thermal_diffusivity_mm2_per_s": 4.0, "isochoric_heat_capacity_MJ_per_m3_K": 2.88, "heat_carriers": {"median_free_path_nm": 73, "median_speed_km_per_s": 3.7, "median_lifetime_ps": 21, "percent_of_heat_capacity_that_carries_half_the_heat": 0.74}, "frequency_below_which_heat_is_carried_cm-1": {"50%": 53, "90%": 125}, "percent_of_heat_by_frequency_cm-1": {"0 to 20": 9, "20 to 40": 18, "40 to 60": 35, "60 to 80": 8, "80 to 100": 14, "100 to 120": 2, "120 to 140": 5, "140 to 160": 1, "160 to 180": 1, "180 to 200": 1, "over 200": 5}, "percent_of_heat_by_branch": {"1": 25, "2": 25, "3": 42, "4": 1, "5": 0, "6": 1, "7 to 30": 6}, "modes_that_carry_the_most_heat": [{"branch": 3, "at": "q = (1/11, 0, 0)", "equivalent_wavevectors": 6, "frequency_cm-1": 50, "speed_km_per_s": 6.8, "lifetime_ps": 34, "percent_of_heat": 5.1}, {"branch": 3, "at": "q = (1/11, 0, 1/3)", "equivalent_wavevectors": 6, "frequency_cm-1": 51, "speed_km_per_s": 6.6, "lifetime_ps": 34, "percent_of_heat": 4.0}, {"branch": 3, "at": "q = (0, 1/11, 1/3)", "equivalent_wavevectors": 6, "frequency_cm-1": 51, "speed_km_per_s": 6.6, "lifetime_ps": 31, "percent_of_heat": 3.6}, {"branch": 3, "at": "q = (1/11, 0, 2/3)", "equivalent_wavevectors": 6, "frequency_cm-1": 53, "speed_km_per_s": 6.3, "lifetime_ps": 29, "percent_of_heat": 2.4}, {"branch": 2, "at": "q = (1/11, 0, 0)", "equivalent_wavevectors": 6, "frequency_cm-1": 30, "speed_km_per_s": 4.1, "lifetime_ps": 43, "percent_of_heat": 2.4}, {"branch": 3, "at": "q = (0, 0, 1/3)", "equivalent_wavevectors": 2, "frequency_cm-1": 15, "speed_km_per_s": 2.5, "lifetime_ps": 420, "percent_of_heat": 2.3}, {"branch": 1, "at": "q = (1/11, 0, 0)", "equivalent_wavevectors": 6, "frequency_cm-1": 11, "speed_km_per_s": 1.8, "lifetime_ps": 220, "percent_of_heat": 2.2}, {"branch": 3, "at": "q = (0, 1/11, 2/3)", "equivalent_wavevectors": 6, "frequency_cm-1": 52, "speed_km_per_s": 6.3, "lifetime_ps": 26, "percent_of_heat": 2.1}], "heat_capacity_weighted_anharmonic_linewidth_percent_of_frequency": 3.3, "cubic_forces_at_classical_thermal_displacements_percent_of_harmonic": 19, "four_phonon_percent_of_heat_carrying_phonons_scattering": 6, "tunnelling_percent_of_conductivity": 4}, "ground_state": {"method": "r²SCAN+rVV10", "program": "dft", "energy_above_hull_meV_per_atom": 105, "magnetic_order": "none"}, "notes_on_the_results": {"notes": ["The values by direction aren't settled, since the mesh of phonons is too coarse for them.", "The conductivity would be 9% higher without four-phonon scattering, and 6% lower in the relaxation-time approximation.", "Our own correction for the longest sound waves, which phono3py's mesh samples poorly, gives 11% of the conductivity.", "The grains' walls are taken to scatter every phonon. The conductivity in grains includes 0.42 W/(m K) of tunnelling, which was calculated again with the walls' scattering added to the modes' widths.", "Tunnelling isn't calculated again for the mean values without four-phonon scattering and with one isotope of each element, but is held at 0.46 W/(m K).", "By the fitted force constants, the lowest optical mode at Γ is 150 cm⁻¹, moving the atoms mostly perpendicular to c, with 98% of its kinetic energy on Ge (96% on Ge1); and the lowest mode of the waves that double the cell, at q = (0, 0, 3/2), is 24 cm⁻¹, moving the atoms mostly perpendicular to c, with 75% of its kinetic energy on Ge (38% on Ge2 and 37% on Ge1) and 25% on O. Under 40 cm⁻¹ the fit can be off by tens of cm⁻¹, and can hide a weak instability. A mode can be low because its atoms are heavy, so these shares needn't show which atom is held most loosely.", "A separate calculation of its harmonic spectrum, by frozen waves, found no imaginary mode at its own wavevectors."]}, "run_times": {"this_property": ["Drawing of randomly displaced supercells: 2 s on 4 vCPUs (AMD EPYC).", "r²SCAN+rVV10 single point, 100 runs: from 5 s (30 atoms, 6 k-points) to 15 s (40 atoms, 2×2×2 k-mesh) on 4 vCPUs (AMD EPYC), summing to 16 min.", "r²SCAN+rVV10 single point, 46 runs (50 atoms): from 5 s to 13 s (both of those: 6 k-points) on 16 vCPUs (AMD EPYC), summing to 7.2 min.", "r²SCAN DFPT permittivity and Born charges with their ground state (10 atoms, 81 k-points, further k-points of its own for the field's response): 8 s on 16 vCPUs (AMD EPYC).", "phono3py and FourPhonon, phonon Boltzmann transport with three-phonon scattering and randomly sampled four-phonon processes, after a fit of force constants to given forces (10 atoms, 1,089 three-phonon q-points): 6.3 min on 16 vCPUs (AMD EPYC).", "Together these used 4.7 vCPU-hours."]}}